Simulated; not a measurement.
{"formula": "Ti2AlC", "space_group": "P6_3/mmc", "property": "relaxed structure and ground state", "method": {"name": "vdW-DF3-opt2", "program": "VASP 6.6.1", "in_general": "The crystal is relaxed with density functional theory in VASP, a plane-wave PAW code, using vdW-DF3-opt2, a nonlocal van der Waals functional, with spin. DFT starts from a learned potential's guess (PET-MAD or PET-OMat) where that lies near the starting structure, and from the starting structure too where the guess goes far. A few collinear magnetic orders are tried wherever a moment survives, and the relaxation keeps the starting symmetry unless such an order lowers it. All this is at 0 K, for perfectly ordered crystals, without zero-point energy, spin–orbit coupling or a Hubbard U. VASP gives the energies, forces and stresses, and our own optimiser moves the atoms and the cell, with the stress corrected for the finite cutoff."}, "values": {"volume_Å3_per_atom": 13.76, "density_g_per_cm3": 4.06, "formation_energy_eV_per_atom": -0.756, "band_gap_eV": 0.0, "magnetic_order": "none"}, "structure": {"cell": {"a": 3.052, "c": 13.645}, "sites": [["Ti", "4f", "1/3", "2/3", 0.5837], ["Al", "2c", "1/3", "2/3", 0.25], ["C", "2a", 0, 0, 0]], "relaxed_in": "vdW-DF3-opt2", "starting_structure": "a calculated one from the Materials Project", "before_relaxation": {"space_group": "P6_3/mmc", "cell": {"a": 3.057, "c": 13.686}, "sites": [["Ti", "4f", "1/3", "2/3", 0.584], ["Al", "2c", "1/3", "2/3", 0.25], ["C", "2a", 0, 0, 0]]}}, "notes_on_the_results": {"notes": ["Relaxed Ti₂AlC: space group P6_3/mmc, 8 atoms in the primitive cell, 13.76 Å³ per atom, 4.06 g/cm³", "Neighbours: Ti has 3 C at 2.10 Å, 3 Al at 2.87 Å and 9 Ti (3 at 2.89 and 6 at 3.05 Å). Al has 6 Ti at 2.87 Å and 6 Al at 3.05 Å [anticuboctahedron]. C has 6 Ti at 2.10 Å [CTi₆ octahedron, angles 87 to 93°].", "Formation energy: −0.756 eV per atom, from ω-Ti (space group P6/mmm; vdW-DF3-opt2 puts this form 12 meV per atom lower than hcp Ti), fcc Al (space group Fm-3m) and graphite (space group P6_3/mmc).", "Magnetism: no moments. No lower state came from starting with parallel spins.", "Band gap (vdW-DF3-opt2): none, so it is a metal. The density of states at the Fermi level, averaged over about 0.1 eV, is 0.34 per eV per atom."]}, "run_times": {"this_calculation": ["VASP, vdW-DF3-opt2 single point, 4 runs (8 atoms): from 28 s (363 k-points, light settings) to 68 s (363 k-points, spin-polarised, light settings) on 16 vCPUs, summing to 3.0 min.", "The learned potential PET-OMat, finite-difference Hessian to precondition DFT's relaxation (8 atoms): 6 s on 4 vCPUs (AMD EPYC).", "VASP, vdW-DF3-opt2 relaxation (8 atoms, 300 k-points, 3 steps): 2.4 min on 16 vCPUs (Intel Xeon).", "VASP, vdW-DF3-opt2 single point with band energies (8 atoms, 507 k-points, bands at 114 k-points): 2.1 min on 16 vCPUs (AMD EPYC).", "Together these used 2.0 vCPU-hours."]}}